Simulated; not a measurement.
{"formula": "Cs4U3PuS8", "space_group": "R-3m", "property": "magnetic ground state among collinear orders", "method": {"name": "r²SCAN+rVV10", "program": "dft", "known_error": "On compounds of Ce, Yb and the actinides in our tests, it told rightly whether a magnet has a net moment or is an antiferromagnet in 29 of 41, and gave moments to 30 of 43 that have no magnetic order."}, "notes": ["The moments are spins alone, and a site's is that within a sphere whose radius is about 0.4 of its atom's shortest bond.", "A label such as S1 counts that element's sites, in the structure's order.", "The values with spin–orbit coupling rest on a further run, with no atom moved and the spins started along c. All the others leave it out. A small change in an actinide's spin doesn't show that the coupling matters little.", "The polarisation is averaged over about 0.1 eV.", "A partly filled 5f shell has several states in r²SCAN, and a calculation can end in one that is up to 0.1 eV per atom above the lowest, with another gap and another ranking of the magnetic orders.", "The moments on uranium and plutonium are the spins alone, without the orbital moment, which opposes the spin and is usually as large or larger. The real moments on uranium and plutonium, and their order, may be quite different, or they may vanish. With five 5f electrons plutonium's real moment is about 1 μB at most, and with six it is zero, so a larger spin here doesn't mean a larger real moment.", "r²SCAN+rVV10 can give a metal moments that are too large, or that the real one lacks, and can choose the wrong order."], "caution": "Some of these results are doubtful; see the notes after them.", "structure": {"cell": {"a": 8.315, "c": 24.093}, "sites": [["Cs", "3a", 0, 0, 0], ["Cs", "9e", 0.5, 0, 0], ["U", "9d", 0.5, 0, 0.5], ["Pu", "3b", 0, 0, 0.5], ["S", "6c", 0, 0, 0.2285], ["S", "18h", 0.1654, 0.8346, 0.1049]], "relaxed_in": "r²SCAN+rVV10", "starting_structure": "a calculated one from the Alexandria database"}, "values": {"magnetic_order": "ferromagnetic", "kind_of_order_is_decided_in_this_method": false, "net_moment_μB_per_formula_unit": 14.0, "magnetisation_T": 0.34, "site_moments_μB": {"U": [2.51, 2.48], "Pu": 4.92, "S1": -0.04, "S2": -0.05}, "spin_polarisation_at_fermi_level_percent": 100, "whole_band_gap_of_the_insulating_spin_eV": 3.03, "with_spin_orbit": {"sizes_of_spin_moments_μB": {"U": 2.32, "Pu": 4.66}, "net_spin_moment_μB_per_formula_unit": 7.71}, "without_it_on_the_same_k_points": {"sizes_of_spin_moments_μB": {"U": 2.5, "Pu": 4.9}, "net_spin_moment_μB_per_formula_unit": 14.0}, "list_of_orders_from_another_structure_or_filling": [{"order": "spins opposed in none of the U–U pairs at 4.15 Å, none of the Pu–U pairs at 4.15 Å and all of the U–U pairs at 8.42 Å", "energy_meV_per_magnetic_atom": -27}, {"order": "spins opposed in 2/3 of the U–U pairs at 4.15 Å, 1/3 of the Pu–U pairs at 4.15 Å and 2/3 of the U–U pairs at 8.42 Å", "energy_meV_per_magnetic_atom": -10.2}, {"order": "parallel spins", "energy_meV_per_magnetic_atom": 0}, {"order": "Pu opposed to U (spins opposed in none of the U–U pairs at 4.15 Å, all of the Pu–U pairs at 4.15 Å and none of the U–U pairs at 8.42 Å)", "energy_meV_per_magnetic_atom": 43}]}, "ground_state": {"method": "r²SCAN+rVV10", "program": "dft", "energy_above_hull_meV_per_atom": 0}, "notes_on_the_results": {"notes": ["By their coarse meshes of k-points, the list's energies can be several meV off.", "The magnetic order is undecided, since an order that lay near or below parallel spins in rougher runs has no final run on this structure. The values are for the lowest that has one.", "This is the lowest state found from eight collinear starts. The list's distances and energies, per U or Pu atom, are from rougher runs with fewer k-points, on the structure to which parallel spins first relaxed. With the two compared states relaxed and with the full k-points, the best other state, with Pu opposed to U, lies 36 meV per U or Pu atom higher. The list leaves out further states, from +6.8 up.", "Parallel spins gain 45 meV per U or Pu atom by a distortion that changes the crystal's symmetry, to which an opposed order led. Much of that gain may come from another filling of the f orbitals, and not from the atoms' moves.", "A distortion to a lower symmetry strains the crystal by up to 0.4%, which is averaged out in the structure that is given.", "Another order, which lay 10.2 meV per U or Pu atom below parallel spins in the rougher runs, has no final run on this state's structure. So their lead may be smaller.", "The list is from before parallel spins gained 45 meV per U or Pu atom, so its differences hold much of that gain, and aren't couplings of the spins.", "It is a half-metal, with its gap in the minority spin. r²SCAN puts the filled 5f levels of uranium and plutonium too high and the empty ones too low, which can close a gap, and then makes its magnetic order and spin polarisation unreliable.", "Spin–orbit coupling takes the ground state's density of states at the Fermi level from 0.18 to 0.32 per eV per atom."]}}